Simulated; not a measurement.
{"material": "SnS₂ on BiTeI", "family": "stacked monolayers of unlike semiconductors", "design": {"first": "BiTeI", "second": "SnS2"}, "what": "The band offsets of one monolayer on another. The barrier for an electron is the second sheet's conduction edge less the first's, and for a hole the first's valence edge less the second's. Where a sheet's two faces are of different elements, the one named last faces the other sheet. A polar sheet's free structure may be given either way up. No sheet's stability was tested. Structures are Cartesian, in Å.", "method": "The programs are VASP 6.6.1 (our patched build r9) and our DFT code, both without spin polarisation. Each free sheet is relaxed in r²SCAN+rVV10 in VASP, within its structure type, after a rough relaxation in PBEsol. Its band edges against the vacuum are from HSE06 in VASP, plus a shift by spin–orbit coupling. Its r²SCAN edges, which are given for comparison, are also VASP's, without the coupling. For BiTeI, the spin–orbit shift is the difference between HSE06's bands with and without the coupling, in our DFT code. That sheet's bands are then interpolated onto a finer k-mesh, with the help of r²SCAN's bands with the coupling, also from our DFT code. The rise in the vacuum level across BiTeI is from HSE06 in VASP, plus what the coupling adds to it in our DFT code's HSE06. For SnS₂, the spin–orbit shift is from r²SCAN in VASP. A slightly strained common cell gives the spacing, the binding and the dipole that joining makes, which is added to the offsets. The stack is relaxed in r²SCAN+rVV10 in VASP, with no dipole correction. Its binding and dipole are from single points in r²SCAN+rVV10 in our DFT code, with a dipole correction and without spin–orbit coupling. The common cell stands for a twisted or incommensurate stack, on which the spacing and binding depend. The sheets' mixing of states and screening of each other are left out, as are excitons, and an alloy is one ordered cell. The check against measurements used only VASP, with spin–orbit shifts from r²SCAN, so the steps in our DFT code are untested against measurement.", "check_against_measurements": {"summary": "No barrier for electrons was scored against a measurement in this family. Five between dichalcogenides of Mo, W or Pt were missed by 0.07 eV on average (Baranowski 2017, Li 2021, Catanzaro 2023, Zhao 2024, Zhang 2025). The one that was found for another sheet, from MoS₂ into BN, is converted from two measurements for holes that disagree (Xing 2020, Huberich 2026), and the calculation is 1.3 eV under their mean. The barrier for holes failed its check, mostly through doubtful measurements that it missed by up to 2.8 eV, as from WSe₂ into SnS₂ (Zribi 2019). It was 0.4 to 0.5 eV too small into BN from three dichalcogenides (Ulstrup 2019, Sushko 2020, Magorrian 2022), and 0.4 too large from MoSe₂ into PbI₂ (Xiao 2020). From WS₂ into GaS it is 0.97 eV, against 0.58 for stoichiometric GaS and 0.92 for a sulphur-poor film (Lu 2021). The least change below is a guess from those misses. No binding energy was checked.", "properties": {"barrier for electrons": {"bar": "unchecked", "least_change_taken_as_resolved": "0.6 eV"}}, "failed": {"barrier for holes": "an error in a change of 1.12 eV, against a bar of 0.35 and 1.07 for predicting no change, mostly through three doubtful measurements among nine"}}, "caution": "Some of these results are doubtful; see the notes after them.", "first": {"name": "BiTeI", "formula": "BiTeI", "structure_type": "octahedra, like CdI₂", "edges_against_the_facing_vacuum_eV": {"r2SCAN": {"valence": -6.195, "conduction": -4.311}, "HSE06": {"valence": -6.44, "conduction": -4.316}, "HSE06_with_spin_orbit_shift": {"valence": -6.296, "conduction": -5.323}}, "edges_in_this_cell's_zone": ["0.24 Å⁻¹ from Γ", "0.07 Å⁻¹ from Γ"], "gap_eV": 0.974, "least_direct_gap_eV": 1.144, "vacuum_rise_from_far_to_facing_side_eV": 0.572, "before_relaxing": {"symbols": ["I", "Bi", "Te"], "cell": [[4.3043, 0.0, 0.0], [-2.15215, 3.727633, 0.0], [0.0, 0.0, 17.378938]], "positions": [[0.0, 2.485089, 7.0], [0.0, 0.0, 8.698362], [2.15215, 1.242544, 10.378938]]}, "relaxed": {"symbols": ["I", "Bi", "Te"], "cell": [[4.355657, 0.0, 0.0], [-2.177829, 3.77211, 0.0], [0.0, 0.0, 17.788384]], "positions": [[-0.0, 2.51474, 7.0], [-0.0, 0.0, 9.077752], [2.177829, 1.25737, 10.788384]]}}, "second": {"name": "SnS2", "formula": "SnS2", "structure_type": "octahedra, like CdI₂", "edges_against_the_facing_vacuum_eV": {"r2SCAN": {"valence": -7.094, "conduction": -5.125}, "HSE06": {"valence": -7.396, "conduction": -4.936}, "HSE06_with_spin_orbit_shift": {"valence": -7.391, "conduction": -4.934}}, "edges_in_this_cell's_zone": ["0.28 Å⁻¹ from Γ", "M"], "gap_eV": 2.457, "least_direct_gap_eV": 2.74, "vacuum_rise_from_far_to_facing_side_eV": 0.0, "before_relaxing": {"symbols": ["S", "Sn", "S"], "cell": [[3.4892, 0.0, 0.0], [-1.7446, 3.021736, 0.0], [0.0, 0.0, 16.753491]], "positions": [[-0.0, 2.014491, 7.0], [0.0, 0.0, 8.376745], [1.7446, 1.007245, 9.753491]]}, "relaxed": {"symbols": ["S", "Sn", "S"], "cell": [[3.656027, 0.0, 0.0], [-1.828014, 3.166213, 0.0], [0.0, 0.0, 16.933342]], "positions": [[-0.0, 2.110808, 7.0], [-0.0, 0.0, 8.466671], [1.828014, 1.055404, 9.933342]]}}, "alignment": "type I, with both carriers lowest in BiTeI", "barriers_from_first_into_second_eV": {"electron": 0.426, "hole": 1.057}, "stack": {"principal_strains": [[-0.0153, -0.0153], [0.016, 0.016]], "spacing_A": 3.539, "rigid_binding_meV_per_A2": 10.93, "rise_of_second_sheet_by_the_dipole_eV": 0.037, "before_relaxing": {"symbols": ["I", "Bi", "Te", "I", "Bi", "Te", "I", "Bi", "Te", "S", "Sn", "S", "S", "Sn", "S", "S", "Sn", "S", "S", "Sn", "S"], "cell": [[7.429044, 0.0, 0.0], [3.714522, 6.433741, 0.0], [0.0, 0.0, 24.258726]], "positions": [[6.19087, 2.14458, 10.788384], [7.429044, 4.289161, 8.710632], [4.952695, 4.289161, 7.0], [2.476348, 0.0, 10.788384], [3.714522, 2.14458, 8.710632], [1.238173, 2.144581, 7.0], [2.476348, 4.289161, 10.788384], [0.0, 0.0, 8.710632], [4.952696, 0.0, 7.0], [4.024521, 2.31458, 17.258726], [2.167261, 3.38687, 15.792055], [2.16726, 1.24229, 14.325384], [7.739043, 2.31458, 17.258726], [5.881783, 3.38687, 15.792055], [5.881783, 1.24229, 14.325384], [5.881782, 5.531451, 17.258726], [0.31, 0.17, 15.792055], [4.024521, 4.45916, 14.325384], [9.596304, 5.531451, 17.258726], [4.024522, 0.17, 15.792055], [7.739044, 4.45916, 14.325384]]}, "relaxed": {"symbols": ["I", "Bi", "Te", "I", "Bi", "Te", "I", "Bi", "Te", "S", "Sn", "S", "S", "Sn", "S", "S", "Sn", "S", "S", "Sn", "S"], "cell": [[7.429044, 0.0, 0.0], [3.714522, 6.433741, 0.0], [0.0, 0.0, 24.280731]], "positions": [[6.196675, 2.157667, 10.842864], [7.429425, 4.289214, 8.747908], [4.951234, 4.289682, 7.000608], [2.480308, -0.010838, 10.85161], [3.715552, 2.145393, 8.73888], [8.669057, 2.142065, 7.000118], [9.898812, 4.288525, 10.856627], [0.00141, 0.000117, 8.739431], [4.9554, 0.003148, 7.0], [4.023169, 2.31543, 17.279808], [2.168298, 3.388534, 15.833276], [2.162808, 1.251494, 14.39138], [7.734818, 2.3156, 17.280164], [5.883525, 3.388163, 15.834138], [5.877098, 1.230126, 14.396944], [5.88155, 5.53343, 17.280731], [0.311876, 0.169646, 15.837202], [4.031689, 4.459142, 14.386937], [9.594959, 5.526238, 17.280538], [4.024956, 0.16908, 15.835882], [7.733987, 4.458069, 14.382232]]}}, "notes_on_the_results": {"warnings": ["One barrier is too near zero for this method to settle the type of alignment."]}, "run_times": ["HSE06 bands of a free sheet in our DFT code, on 12×12 k-points (3 atoms): 35 s on 16 vCPUs (Intel Xeon).", "HSE06 bands of a free sheet with spin–orbit coupling in our DFT code, on 12×12 k-points (3 atoms): 598 s on 16 vCPUs (Intel Xeon).", "r²SCAN bands of a free sheet with spin–orbit coupling in our DFT code, on 24×24 k-points (3 atoms): 79 s on 16 vCPUs (Intel Xeon).", "single point in r²SCAN+rVV10, in our DFT code, 3 runs (9 to 21 atoms): 11 to 24 s each on 8 vCPUs (AMD EPYC, Intel Xeon)."]}